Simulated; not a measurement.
{"formula": "Ce4NS3Cl3", "space_group": "Cmc2_1", "property": "relaxed structure and formation energy", "method": {"name": "r²SCAN", "program": "dft", "known_error": "On compounds other than oxides and halides in our tests, it missed measured formation enthalpies by 0.06 eV per atom and volumes by 1.6% on average."}, "notes": ["A learned potential took the relaxation's first steps, and DFT finished it. No distortion of lower symmetry was looked for, except any that an order of spins or orbitals brings, so the crystal may be unstable against one.", "The hull is built from a list of measured and predicted phases of these elements, in the same method. Most of those were relaxed by a learned potential and then loosely by DFT, which in a few left the potential's cell as it was.", "A label such as Ce1 counts that element's sites, in the structure's order.", "The formation energy is relative to fcc Ce, N₂ molecules, orthorhombic S₈ and Cl₂ molecules.", "r²SCAN leaves the 4f electron of trivalent Ce at the Fermi level, which can make an insulator a metal. A partly filled 4f shell has several states in r²SCAN, and a calculation can end in one that is up to 0.1 eV per atom above the lowest.", "r²SCAN can choose the wrong magnetic order, or give one to a crystal that really has none.", "The moment on Ce is the spin alone, without the orbital moment, which opposes the spin and is usually larger."], "caution": "Some of these results are doubtful; see the notes after them.", "values": {"formation_energy_eV_per_atom": -2.471, "energy_above_hull_meV_per_atom": 0, "cohesive_energy_eV_per_atom": 5.51, "band_gap_eV": 0.81, "gap_is_direct": true, "least_direct_gap_eV": 0.81, "density_g_per_cm3": 4.89, "volume_Å3_per_atom": 23.97, "magnetic_order": "ferrimagnetic", "kind_of_order_is_decided_in_this_method": true, "net_moment_μB_per_formula_unit": 2.0, "dimensions_of_bonding": 3, "is_polar": true, "nearest_neighbours_Å": {"Ce–N": 2.27, "Ce–S": 2.84, "Ce–Cl": 2.94}, "neighbours": {"Ce1": "1 N at 2.39 Å, 4 S (1 at 2.84, 2 at 2.86 and 1 at 3.44 Å) and 3 Cl (2 at 3.26 and 1 at 3.48 Å) [2 more S at 3.70 Å]", "Ce2 and Ce3": "1 N at 2.27 to 2.28 Å, 4 S at 2.90 to 3.24 Å and 3 Cl at 2.94 to 2.98 Å", "N": "4 Ce (1 at 2.27, 2 at 2.28 and 1 at 2.39 Å)", "S1": "6 Ce at 2.84 to 3.44 Å", "S2": "5 Ce at 2.86 to 3.22 Å", "Cl1": "4 Ce (1 at 2.94, 2 at 2.95 and 1 at 3.48 Å)", "Cl2": "4 Ce at 2.95 to 3.26 Å"}, "shortest_distances_of_other_pairs_Å": {"Ce–Ce": 3.69}, "lowest_mixture_of_other_formulas": [{"formula": "Ce2NCl3", "space_group": "Ibam", "share_of_atoms": 0.545, "formation_energy_eV_per_atom": -2.482, "structure_is_from": "the Materials Project"}, {"formula": "Ce2S3", "space_group": "Pnma", "share_of_atoms": 0.455, "formation_energy_eV_per_atom": -2.422, "structure_is_from": "the Materials Project"}], "energy_above_that_mixture_meV_per_atom": -16}, "structure": {"cell": {"a": 9.366, "b": 16.211, "c": 6.947}, "sites": [["Ce", "4a", 0, 0.1597, 0], ["Ce", "4a", 0, 0.2983, 0.4571], ["Ce", "8b", 0.1993, 0.1021, 0.4578], ["N", "4a", 0, 0.1668, 0.3437], ["S", "4a", 0, 0.0285, 0.7285], ["S", "8b", 0.2004, 0.2333, 0.7422], ["Cl", "4a", 0, 0.3721, 0.0707], ["Cl", "8b", 0.1966, 0.4344, 0.5655]], "relaxed_in": "r²SCAN", "before_relaxation": {"source": "a calculated one from the Materials Project", "space_group": "P6_3mc", "cell": {"a": 9.311, "c": 6.923}, "sites": [["Ce", "2b", "1/3", "2/3", 0], ["Ce", "6c", 0.202, 0.798, 0.4573], ["N", "2b", "1/3", "2/3", 0.3448], ["S", "6c", 0.4688, 0.5312, 0.7381], ["Cl", "6c", 0.1304, 0.8696, 0.0668]]}}, "notes_on_the_results": {"notes": ["The crystal's relaxation began in space group P6_3mc with 22 atoms in the primitive cell, and didn't keep that symmetry.", "Through its 1 N, 4 S and 3 Cl, Ce1 shares faces with 4 Ce, edges with 8 Ce, and corners with 2 Ce. Through its 1 N, 4 S and 3 Cl, Ce2 shares faces with 2 Ce, edges with 8 Ce, and corners with 6 Ce. Through its 1 N, 4 S and 3 Cl, Ce3 shares faces with 4 Ce, edges with 6 Ce, and corners with 6 Ce.", "Another structure of this formula, one from the Materials Project in space group P6_3mc, lies 1 meV per atom above the crystal, which counts as a tie, and has nearly the same volume.", "The band gap is direct, at the zone-boundary point k = (0, 0, 0.5). Both edges of the gap belong to the majority spin. The conduction bands are as low at the zone-boundary point k = (0, 1, 0.5), to within 0.01 eV. Here k is in the reciprocal axes of the conventional cell.", "Beside the open 4f shell of trivalent Ce, the gap in r²SCAN usually opens at the 4f levels, and one of this size was typically a third of HSE06's in our tests."]}, "run_times": {"relaxation_and_ground_state": ["The learned potential PET-MAD, first guess at the structure, which DFT may not use (22 atoms): 12 s on 4 vCPUs (AMD EPYC).", "r²SCAN single point, 8 runs (22 atoms): from 3.1 min (45 k-points, light settings) to 32 min (45 k-points, spin-polarised, light settings) on 4 vCPUs (AMD EPYC), summing to 98 min.", "r²SCAN single point, 36 runs (spin-polarised): from 2.8 min (22 atoms, 80 k-points, light settings) to 80 min (22 atoms, 96 k-points) on 16 vCPUs (AMD EPYC), summing to 9.6 h.", "r²SCAN relaxation, 7 runs (22 atoms, spin-polarised): from 6.6 min (45 k-points, 7 steps) to 58 min (45 k-points, 14 steps) on 16 vCPUs (AMD EPYC), summing to 2.3 h.", "r²SCAN relaxation, 4 runs (spin-polarised): from 36 min (22 atoms, 45 k-points, 9 steps) to 4.4 h (44 atoms, 48 k-points, 17 steps) on 32 vCPUs (AMD EPYC), summing to 6.8 h.", "r²SCAN relaxation, with its SCF unconverged, 6 runs (spin-polarised): from 3.8 min (22 atoms, 45 k-points) to 36 min (44 atoms, 48 k-points) on 16 vCPUs (AMD EPYC), summing to 67 min.", "r²SCAN single point with band energies, 3 runs (22 atoms, 96 k-points, spin-polarised): from 77 min (bands at 37 k-points) to 1.7 h (bands at 156 k-points) on 16 vCPUs (AMD EPYC), summing to 4.4 h.", "Together these used 504 vCPU-hours."]}}